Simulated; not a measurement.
{"material": "amorphous As₂₀Ge₁₄Se₆₆", "nominal_atomic_percent": {"As": 20.0, "Ge": 14.0, "Se": 66.0}, "how_its_cells_were_made": "A learned potential (a NEP) cooled 6 melts of about 100 atoms (starting temperature 1200 K) at 0.7 K/ps, under 0.3 GPa, and another, PET-MAD, annealed them. VASP, in r²SCAN+rVV10 without spin, then relaxed each glass's atoms and volume at 0 K. The melts were cooled under a load, which was chosen to bring six trial glasses near their measured densities. So fast a quench leaves more disorder than a real glass has, and the composition may really crystallise or unmix.", "cell": "Number 2 of 6. One cell's values scatter about the glass's.", "atoms_in_the_cell": {"As": 20, "Ge": 14, "Se": 66}, "structure": {"method": "A learned potential's quench, last relaxed in r²SCAN+rVV10 by our DFT code.", "cubic_cell_side_angstrom": 14.53, "positions_angstrom": {"As": [[8.59, 3.55, 11.02], [10.59, 10.35, 4.79], [0.23, 10.46, 0.22], [8.05, 13.49, 10.5], [5.56, 10.93, 5.73], [9.06, 0.15, 1.41], [4.04, 13.66, 0.77], [9.53, 3.05, 3.59], [10.47, 12.95, 10.82], [7.1, 10.4, 14.53], [5.83, 12.02, 2.51], [13.79, 5.15, 10.51], [2.16, 5.43, 11.8], [7.08, 1.96, 8.46], [0.82, 2.19, 10.41], [1.41, 3.9, 2.74], [0.86, 8.64, 9.47], [7.33, 0.37, 4.63], [1.6, 1.1, 14.4], [4.71, 12.94, 8.88]], "Ge": [[12.31, 13.48, 5.83], [8.67, 8.24, 6.99], [10.94, 0.46, 13.18], [11.76, 7.27, 8.61], [11.53, 5.81, 2.96], [14.11, 7.44, 1.12], [12.45, 10.62, 8.07], [5.15, 5.26, 10.65], [2.0, 0.08, 8.15], [0.07, 0.99, 5.25], [9.3, 6.2, 0.8], [4.22, 4.52, 3.84], [5.9, 7.1, 7.8], [6.01, 11.12, 11.63]], "Se": [[3.25, 14.39, 13.13], [6.9, 7.29, 5.65], [6.73, 2.03, 10.86], [12.73, 9.89, 5.84], [7.29, 5.53, 11.6], [10.71, 12.71, 4.24], [5.18, 4.88, 8.31], [8.97, 1.88, 5.63], [14.46, 8.28, 11.69], [7.15, 1.24, 2.38], [2.8, 12.5, 7.44], [3.98, 11.26, 1.13], [14.15, 5.44, 14.3], [5.32, 1.51, 5.28], [6.84, 12.54, 13.38], [6.06, 3.78, 5.15], [3.91, 6.78, 3.2], [11.4, 4.15, 4.64], [9.05, 10.55, 6.63], [9.44, 9.81, 14.04], [14.37, 14.44, 13.29], [11.64, 12.83, 8.01], [14.53, 0.11, 9.4], [4.57, 12.76, 4.48], [0.03, 13.13, 5.14], [5.8, 6.07, 0.04], [3.6, 2.91, 2.25], [2.08, 4.69, 4.92], [11.21, 4.75, 0.85], [1.96, 5.24, 14.18], [7.67, 11.18, 9.92], [3.89, 11.67, 10.78], [11.15, 9.32, 9.6], [7.48, 4.64, 0.82], [3.72, 9.37, 5.85], [3.93, 0.66, 9.44], [8.95, 3.48, 8.65], [3.81, 3.64, 11.71], [14.09, 7.19, 8.03], [10.54, 6.85, 6.6], [14.4, 2.1, 3.14], [10.84, 1.24, 2.64], [5.93, 9.12, 12.86], [4.05, 8.65, 8.04], [13.6, 3.09, 11.8], [0.49, 10.5, 12.37], [0.12, 10.85, 8.86], [12.7, 9.21, 0.46], [12.42, 1.29, 6.16], [1.97, 14.23, 1.82], [10.72, 12.64, 13.21], [1.61, 8.6, 1.02], [9.21, 7.6, 13.39], [3.82, 7.15, 11.25], [11.41, 5.38, 9.97], [6.61, 10.1, 3.7], [8.96, 1.52, 13.95], [5.66, 7.57, 1.83], [13.65, 6.77, 3.37], [0.4, 3.93, 8.76], [11.27, 0.72, 10.86], [8.23, 14.31, 8.25], [1.96, 1.76, 6.47], [9.71, 7.36, 2.83], [7.75, 7.84, 9.13], [12.71, 0.97, 0.13]]}}, "density": {"method": "The volume that VASP's r²SCAN+rVV10 gave after the learned potential's quench.", "known_error": "It was about 4% under the measured density in 32 chalcogenide glasses and films.", "g_per_cm3": 4.18}, "thermal_conductivity": {"method": "Calculated by the harmonic theory of Allen and Feldman, in r²SCAN+rVV10 without spin, by our plane-wave PAW DFT code. That relaxed the cell's atoms again at its volume, to 0.003 eV/Å, and found its force constants by perturbation theory, at 300 eV and Γ. They were interpolated to 4×4×4 wavevectors, with the long-ranged forces of the Born charges. A mode's diffusivity sums its couplings to the others by the heat flux, and we gave that sum's delta function a Gaussian's standard deviation of 0.39 meV, which is four spacings of the lower half of the modes. The modes have Bose–Einstein statistics, and the structure is frozen at every temperature. Anharmonicity, the long free paths of sound waves, any electrons' heat and a film's interfaces are left out.", "known_error": "It usually reads low, and it failed its check on changes. For about 35 chalcogenide glasses and films at room temperature, it gave a median of about 0.75 of the measured value, and 0.6 to 1.15 for eight in ten. Most bulk selenides read about 0.7, as did Ge₂Sb₂Te₅, the best-measured film, while one laboratory's films and two Te-rich glasses mostly read high. It followed the changes among bulk Ge–Ga–Se glasses, but among like tellurides it did worse than assuming none. Other temperatures are unchecked, and many such glasses soften or crystallise below 600 K.", "cautions": ["Some of these results are doubtful; see the notes after them."], "at_300_k_w_per_m_k": 0.139, "along_x_y_and_z_at_300_k_w_per_m_k": [0.153, 0.146, 0.117], "by_temperature_w_per_m_k": {"100 K": 0.124, "150 K": 0.132, "200 K": 0.136, "250 K": 0.138, "300 K": 0.139, "400 K": 0.14, "500 K": 0.14, "600 K": 0.141}, "notes_on_the_results": {"cautions": ["In this cell, some interpolated modes away from Γ are imaginary, and are left out."]}}, "dielectric_response": {"method": "Perturbation theory in r²SCAN+rVV10 by our DFT code, on one shifted k-point, with the ions' part from the harmonic modes at Γ. One soft mode can dominate that part in a cell.", "known_error": "These weren't checked against measurements, and defect levels in a quenched cell's gap can inflate them. In 99 chalcogenide cells the electronic constant was a median 6% above that of a method in VASP, and the static one 9%.", "electronic_dielectric_constant": 6.75, "static_dielectric_constant": 8.97, "mean_born_charges_e": {"As": 1.57, "Ge": 2.37, "Se": -0.98}}, "run_times": ["r²SCAN+rVV10 relaxation, perturbation theory with a field and Allen–Feldman sums in our DFT code (100 atoms): 1,264 s on 16 vCPUs (AMD EPYC)."]}